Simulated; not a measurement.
{"series": "Core levels after a step on bare TiN(100): a precursor of Al dissociates at its bond to Me", "what_changes": "the rest of the precursor", "about": "These values are gathered from the members' own records, and the series may have further members that aren't given here. A pair of members is compared in the methods that have both. The methods disagree on it if two put it in opposite orders, each by more than any stated margin, and it's otherwise too close to tell if one is within that margin. Signs are counted likewise. A percentage is null where the mean size is within the margin. Agreement between methods doesn't show that they're right.", "quantities": [{"quantity": "Al 2p3/2 binding energy from the Fermi level, in eV", "methods_and_checks": ["Plane-wave PAW DFT in VASP 6.6.1, as the difference of total energies with and without a core hole, corrected on a surface for the hole's periodic images. Each functional takes the same structure, which r²SCAN+rVV10 in our DFT code relaxed, mostly from a learned potential's proposal. Each element's binding energies are tied to one measured line, so the functionals' agreement on their size shows little, and it's their changes between members that test them. The runs have a frozen core, and on our test molecules r²SCAN's 2p shifts of Al, Si, P and S were on average 6 to 7% larger than all-electron PySCF's, by up to 0.6 eV, and some metals' were off by as large a share or more. A small shift whose initial- and final-state parts nearly cancel can be off by a larger one. A member with unlike atoms of an element gives the sort that its note names. Unless the quantity names an element, that atom can be of another element from one member to the next, as the one that binds comes first. Outside metals each face has its own zero, its vacuum level, so a change of binding energy between faces includes that of their potentials, and spectra wouldn't show it as it stands. Members can differ in their site and coverage, and their own records have the known errors."], "members": [{"member": "AlMe₂(OiPr) monomer", "note": "2p3/2 of Al in C4H10AlO, bonded to O and C, and to 2 N and 2 Ti of the surface; its own record has a doubt; its sort is unchecked against measurements", "r²SCAN": 74.16, "RPBE": 74.06, "PBEsol": 73.94}, {"member": "AlMe₂Cl monomer", "note": "2p3/2 of Al in CH3AlCl, bonded to C and Cl, and to N and Ti of the surface; its own record has a doubt; its sort is unchecked against measurements", "r²SCAN": 72.98, "RPBE": 72.95, "PBEsol": 72.95}, {"member": "AlMe₃ monomer", "note": "2p3/2 of Al in C2H6Al, bonded to 2 C, and to N and Ti of the surface; its own record has a doubt; its sort is unchecked against measurements", "r²SCAN": 72.56, "RPBE": 72.58, "PBEsol": 72.58}], "agreement": {"margin": 0.1, "all methods": {"on_each_member's_sign": {"agree": 3, "disagree": 0}, "on_each_pair's_order": {"agree": 3, "disagree": 0}}, "RPBE against r²SCAN": {"on_each_member's_sign": {"agree": 3, "disagree": 0}, "on_each_pair's_order": {"agree": 3, "disagree": 0}, "mean_difference": -0.0367, "mean_absolute_difference_as_percent_of_the_mean_size": 0.1, "mean_absolute_difference_in_changes_between_members_as_percent_of_their_mean_size": 7.5}, "PBEsol against r²SCAN": {"on_each_member's_sign": {"agree": 3, "disagree": 0}, "on_each_pair's_order": {"agree": 3, "disagree": 0}, "mean_difference": -0.0767, "mean_absolute_difference_as_percent_of_the_mean_size": 0.1, "mean_absolute_difference_in_changes_between_members_as_percent_of_their_mean_size": 15.0}}}, {"quantity": "C 1s binding energy from the Fermi level, in eV", "methods_and_checks": ["Plane-wave PAW DFT in VASP 6.6.1, as the difference of total energies with and without a core hole, corrected on a surface for the hole's periodic images. Each functional takes the same structure, which r²SCAN+rVV10 in our DFT code relaxed, mostly from a learned potential's proposal. Each element's binding energies are tied to one measured line, so the functionals' agreement on their size shows little, and it's their changes between members that test them. The runs have a frozen core, and on our test molecules r²SCAN's 2p shifts of Al, Si, P and S were on average 6 to 7% larger than all-electron PySCF's, by up to 0.6 eV, and some metals' were off by as large a share or more. A small shift whose initial- and final-state parts nearly cancel can be off by a larger one. A member with unlike atoms of an element gives the sort that its note names. Unless the quantity names an element, that atom can be of another element from one member to the next, as the one that binds comes first. Outside metals each face has its own zero, its vacuum level, so a change of binding energy between faces includes that of their potentials, and spectra wouldn't show it as it stands. Members can differ in their site and coverage, and their own records have the known errors."], "members": [{"member": "AlMe₂(OiPr) monomer", "note": "1s of C in CH3, bonded to 3 H, and to Ti of the surface; its own record has a doubt; its sort is unchecked against measurements. With a hole in every cell the work function is under 2 eV, so the species probably draws too many electrons.", "r²SCAN": 283.22, "RPBE": 283.2, "PBEsol": 283.18}, {"member": "AlMe₂Cl monomer", "note": "1s of C in CH3, bonded to 3 H, and to Ti of the surface; its own record has a doubt; its sort is unchecked against measurements", "r²SCAN": 282.93, "RPBE": 282.93, "PBEsol": 282.92}, {"member": "AlMe₃ monomer", "note": "1s of C in CH3, bonded to 3 H, and to Ti of the surface; its own record has a doubt; its sort is unchecked against measurements", "r²SCAN": 283.07, "RPBE": 283.06, "PBEsol": 283.06}], "agreement": {"margin": 0.1, "all methods": {"on_each_member's_sign": {"agree": 3, "disagree": 0}, "on_each_pair's_order": {"agree": 3, "disagree": 0}}, "RPBE against r²SCAN": {"on_each_member's_sign": {"agree": 3, "disagree": 0}, "on_each_pair's_order": {"agree": 3, "disagree": 0}, "mean_difference": -0.01, "mean_absolute_difference_as_percent_of_the_mean_size": 0.0, "mean_absolute_difference_in_changes_between_members_as_percent_of_their_mean_size": 6.9}, "PBEsol against r²SCAN": {"on_each_member's_sign": {"agree": 3, "disagree": 0}, "on_each_pair's_order": {"agree": 3, "disagree": 0}, "mean_difference": -0.02, "mean_absolute_difference_as_percent_of_the_mean_size": 0.0, "mean_absolute_difference_in_changes_between_members_as_percent_of_their_mean_size": 10.3}}}, {"quantity": "shift from the substrate's own line, of a surface atom that the species has changed, in eV", "methods_and_checks": ["Plane-wave PAW DFT in VASP 6.6.1, as the difference of total energies with and without a core hole, corrected on a surface for the hole's periodic images. Each functional takes the same structure, which r²SCAN+rVV10 in our DFT code relaxed, mostly from a learned potential's proposal. Each element's binding energies are tied to one measured line, so the functionals' agreement on their size shows little, and it's their changes between members that test them. The runs have a frozen core, and on our test molecules r²SCAN's 2p shifts of Al, Si, P and S were on average 6 to 7% larger than all-electron PySCF's, by up to 0.6 eV, and some metals' were off by as large a share or more. A small shift whose initial- and final-state parts nearly cancel can be off by a larger one. A member with unlike atoms of an element gives the sort that its note names. Unless the quantity names an element, that atom can be of another element from one member to the next, as the one that binds comes first. Outside metals each face has its own zero, its vacuum level, so a change of binding energy between faces includes that of their potentials, and spectra wouldn't show it as it stands. Members can differ in their site and coverage, and their own records have the known errors."], "members": [{"member": "AlMe₂(OiPr) monomer", "note": "2p3/2 of surface Ti bonded to 5 N, and to C of the species; its own record has a doubt; its sort is unchecked against measurements", "r²SCAN": 0.33, "RPBE": 0.22, "PBEsol": 0.19}, {"member": "AlMe₂Cl monomer", "note": "2p3/2 of surface Ti bonded to 5 N, and to C of the species; its own record has a doubt; its sort is unchecked against measurements", "r²SCAN": 0.44, "RPBE": 0.32, "PBEsol": 0.29}, {"member": "AlMe₃ monomer", "note": "2p3/2 of surface Ti bonded to 5 N, and to C of the species; its own record has a doubt; its sort is unchecked against measurements", "r²SCAN": 0.39, "RPBE": 0.28, "PBEsol": 0.24}], "agreement": {"margin": 0.1, "all methods": {"on_each_member's_sign": {"agree": 3, "disagree": 0}, "on_each_pair's_order": {"agree": 0, "disagree": 0, "too_close_to_tell": 3}}, "RPBE against r²SCAN": {"on_each_member's_sign": {"agree": 3, "disagree": 0}, "on_each_pair's_order": {"agree": 0, "disagree": 0, "too_close_to_tell": 3}, "mean_difference": -0.113, "mean_absolute_difference_as_percent_of_the_mean_size": 29.3, "mean_absolute_difference_in_changes_between_members_as_percent_of_their_mean_size": null}, "PBEsol against r²SCAN": {"on_each_member's_sign": {"agree": 3, "disagree": 0}, "on_each_pair's_order": {"agree": 0, "disagree": 0, "too_close_to_tell": 3}, "mean_difference": -0.147, "mean_absolute_difference_as_percent_of_the_mean_size": 37.9, "mean_absolute_difference_in_changes_between_members_as_percent_of_their_mean_size": null}}}]}